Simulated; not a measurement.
{"formula": "Rh4Ir", "space_group": "I4/m", "property": "Mössbauer parameters", "of": {"nucleus": "193Ir"}, "method": {"name": "r²SCAN", "program": "dft", "known_error": "These runs use's own PAW data, which differ from the ground state's."}, "notes": ["Spin–orbit coupling is left out, which can move the gradients at and beside Ir. In our tests it moved some heavy elements' by next to nothing, and Bi's in Bi₂Se₃ by over half."], "values": {"sites": {"Ir": {"isomer_shift_mm_per_s": 0.72, "quadrupole_splitting_mm_per_s": 0.15, "Vzz_1e21_V_per_m2": 0.99, "asymmetry": 0, "Vzz_axis": "along c"}}}, "structure": {"cell": {"a": 6.023, "c": 3.804}, "sites": [["Rh", "8h", 0.2006, 0.3986, 0], ["Ir", "2a", 0, 0, 0]], "relaxed_in": "r²SCAN", "starting_structure": "a calculated one from the Alexandria database"}, "ground_state": {"method": "r²SCAN", "program": "dft", "energy_above_hull_meV_per_atom": 0, "magnetic_order": "none"}, "notes_on_the_results": {"notes": ["The parameters are for atoms at rest. Velocities are for the γ ray of 73 keV. The splitting has the sign of eQVzz, for the ground level's tabulated quadrupole moment Q of +751 mb (Stone, IAEA, INDC(NDS)-0833, 2021).", "By Löwdin's projections in the DFT code, Ir's d orbitals hold 7.81 electrons, and dxy + dx²−y² − (dxz + dyz)/2 − dz² is 0.00, with z along the axis of Vzz. These counts move charge from anions to cations, so they compare only between sites with like neighbours, and to about 0.03 electron. A positive imbalance makes Vzz more positive, but uneven p orbitals, which aren't counted, often outweigh it.", "The isomer shift is against Ir metal, from the density at the nucleus by a straight line that is fitted to the measured shifts of 7 sites. So few sites make the known error itself unsure, and five of them are complex ions, which we calculated in salts of our own choice."]}, "run_times": {"this_property": ["r²SCAN single point with electric field gradients (5 atoms, 6,000 k-points): 57 s on 4 vCPUs (Intel Xeon).", "r²SCAN single point with electric field gradients on a coarser k-mesh as a check (5 atoms, 2,916 k-points): 60 s on 4 vCPUs (Intel Xeon).", "r²SCAN single point (5 atoms, 1,296 k-points): 14 s on 4 vCPUs (AMD EPYC).", "Together these used 8.7 vCPU-minutes."]}}